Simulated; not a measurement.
{"fragment": "Al(CH3)3Br", "formula": "AlC3H9Br", "face": "D0₂₃-ZrAl₃(110)", "about": "Part of a network of reactions for the thermal atomic layer deposition of ZrAl3 on itself. The slab was cut from the crystal at rev-vdW-DF2's lattice (a = 4.007, c = 17.296 Å), and is 8.6 Å thick, with its lowest 57% of atoms held and Al outermost. In rev-vdW-DF2 it had the lowest surface energy of 26 endings of 5 low-index faces that aren't polar, each in its smallest cell, at chemical potentials midway between those of the film's equilibria with its two neighbouring solids. In rev-vdW-DF2's tests of this slab with Cl, CO and an adatom, a finer k-mesh than the energies' moved an energy of adsorption by up to 0.03 eV (1.9%), a wider cell (where the site was the same) by 0.01 eV (0.7%), and more held layers by 0.05 eV (3.6%), where the percentages are of those energies' mean size. The film is taken to be this form of the crystal, though it may grow in another, or be amorphous.", "method": "Plane-wave PAW DFT. rev-vdW-DF2 made the structures and vibrations, from starts that learned potentials proposed, and r²SCAN+rVV10, optB88-vdW and RPBE are single points on those structures. optB88-vdW is close kin to rev-vdW-DF2, so their agreement shows little, and RPBE has no dispersion, so it binds large fragments too weakly. A star marks what is adsorbed. Each fragment is alone in its cell on a clean face, where a film that grows is crowded and rough. Energies are electronic, with no zero-point energy unless they say so. The slab is Al66Zr18, with its lowest 48 atoms held, in a cell of 1.47 nm² by 27.5 Å, with a dipole correction. Its k-mesh is 2×2 shifted for structures and 3×3 shifted for energies, which are extrapolated from a Gaussian smearing of 0.2 eV. Each energy had a search for lower electronic states. rev-vdW-DF2's also tested for a magnet, and the other methods have spin only where it found one. Free molecules and solids were relaxed in rev-vdW-DF2 too, in cells and meshes of their own, and each method has one cutoff for them and the slab. Atoms count as bonded within 1.22 times the sum of their covalent radii plus 0.1 Å, and hollows of different stacking aren't told apart. Wavenumbers are with the slab held still, so by the reduced mass the stretch of a bond to one of its atoms is too low, by up to about half where that atom is much the lighter.", "search": "The learned potential PET-MAD relaxed 112 starts, which were made by docking it at random sites. It then tried 96 changes to the lowest. Another learned potential relaxed 144 more starts. DFT relaxed 5 of the proposed structures.", "known_errors": ["Against 9 binding energies of H, O and small molecules on Ru, Rh and Ir, derived from measurements, the mean absolute error was 0.33 eV (29% of the mean size) in rev-vdW-DF2, 0.49 (43%) in r²SCAN+rVV10, 0.33 (29%) in optB88-vdW and 0.29 (25%) in RPBE. In rev-vdW-DF2, all of them were too strong. RPBE's error is mostly that of NH₃ and two alkanes, which it binds too weakly or not at all. In rev-vdW-DF2, 7 differences between them of over 0.2 eV (0.61 on average) were 25% off, and 100% had the right sign. So rev-vdW-DF2 missed our pass mark (0.2 eV and 25%, with differences under 50% off and 85% right in sign). Trends between faces are barely tested. No measured case had a halogen, a precursor or a large ligand, or was on Mo or a compound.", "In all 26 whole reactions that were checked against tabulated enthalpies (of metal halides, carbonyls and RuO₄), all four methods put the way from the gaseous precursor to the film too far uphill, by a mean 1.6 to 1.9 eV a molecule (47% to 57% of the mean size). Their spread doesn't show this error, and how it's shared among the steps is unknown.", "A random 75 early fragments were searched again, about three times as hard and from another seed. In rev-vdW-DF2 that found a state over 0.1 eV lower (3% of a mean formation energy) in 6 of them, by at most 0.8 eV. The larger ones among them had had about 50 to 65 starts on PET-MAD, where later ones have 112."], "first_starts_that_became_something_else_on_PET-MAD": {"Al(CH3)3* + Br*": 31, "Al(CH3)2Br* + CH3*": 17, "Al(CH3)2* + CH3* + Br*": 6}, "formation_energy_eV": {"reaction": "Al(solid) + HBr(g) + 3 CH4(g) → Al(CH3)3Br* + 2 H2(g)", "rev-vdW-DF2": -0.43, "r²SCAN+rVV10": -0.36, "optB88-vdW": -0.76, "RPBE": 0.56, "range": "1.32 eV, 250% of their mean size (0.40 eV without RPBE)", "signs": "differ, but only by RPBE's"}, "in_rev-vdW-DF2": {"bonded": "Br to 2 Al", "bonds_to_the_slab_Å": {"Br2–Al(s)": [2.59, 2.69]}, "own_bonds_Å": {"Al1–Br2": 2.82, "Al1–C3": 1.97, "Al1–C7": 1.99, "Al1–C11": 1.97}, "bader_charge_e": -0.86, "bader_charges_e": {"Al1": 2.25, "Br2": -0.82, "C3": -0.71, "C7": -0.69, "C11": -0.71}, "work_function_eV": {"clean": 4.21, "with_it": 4.5}, "largest_move_of_a_slab_atom_Å": 0.1, "wavenumbers_cm-1": "16 33 39 49 55 69 74 96 100 101 106 125 166 174 182 502 563 568 584 617 646 686 717 759 1091 1175 1183 1369 1389 1395 1401 1404 1408 2858 2907 2924 2963 2968 2989 2996 2997 3005", "poses_and_their_eV_above_it_on_the_structures_mesh": [["Br to 2 Al", 0.0], ["Br to 1 Al; C to 1 Al", 0.01], ["Br to 1 Al", 0.02]], "structure_Å": "Al1 0.00 0.00 3.89; Br2 2.15 -0.60 2.17; C3 1.10 0.80 5.31; H4 0.47 1.10 6.16; H5 1.63 1.70 4.97; H6 1.85 0.10 5.71; C7 -1.04 1.22 2.71; H8 -0.43 2.06 2.34; H9 -1.38 0.60 1.85; H10 -1.93 1.64 3.20; C11 -0.64 -1.87 3.95; H12 0.13 -2.58 4.30; H13 -0.98 -2.21 2.96; H14 -1.50 -1.96 4.63; Al(s) 1.08 -1.56 0.02; Al(s) 3.19 0.60 0.01"}, "run_times": ["a search for a fragment's poses with the learned potential PET-MAD (98 atoms): 978 s on 16 vCPUs (Intel Xeon).", "relaxations with a learned potential, and not DFT (98 atoms): 37 s on one shared H100.", "rev-vdW-DF2 relaxation of a slab, 6 runs (84 to 98 atoms): 34 to 997 s each on 16 vCPUs (AMD EPYC, Intel Xeon).", "rev-vdW-DF2 single point on a slab, with a search for lower electronic states, 4 runs (84 to 98 atoms): 20 to 654 s each on 16 vCPUs (AMD EPYC, Intel Xeon).", "r²SCAN+rVV10 single point on a slab, with a search for lower electronic states, 2 runs (84 to 98 atoms): 112 to 444 s each on 16 vCPUs (AMD EPYC, Intel Xeon).", "optB88-vdW single point on a slab, with a search for lower electronic states, 2 runs (84 to 98 atoms): 71 to 87 s each on 16 vCPUs (AMD EPYC, Intel Xeon).", "RPBE single point on a slab, with a search for lower electronic states, 2 runs (84 to 98 atoms): 30 to 36 s each on 16 vCPUs (AMD EPYC).", "rev-vdW-DF2 force constants of an adsorbate by finite differences in the DFT code, 3 runs (98 atoms): 622 to 1,426 s each on 16 vCPUs (AMD EPYC, Intel Xeon)."]}